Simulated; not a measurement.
{"formula": "Rb3OBr", "space_group": "Pm-3m", "property": "relaxed structure and formation energy", "method": {"name": "r²SCAN+rVV10", "program": "dft", "known_error": "On compounds with a large volume per atom in our tests, it missed measured formation enthalpies by 0.06 eV per atom and volumes by 1.7% on average. Its competing phases and elements may have used one too. Put on one zero, their energies agreed within 0.13 meV per atom in nine of ten, but about one magnetic run in fifty ended in another state."}, "notes": ["A learned potential took the relaxation's first steps, and DFT finished it. No distortion of lower symmetry was looked for, except any that an order of spins or orbitals brings, so the crystal may be unstable against one.", "The hull is built from a list of measured and predicted phases of these elements, in the same method. Most of those were relaxed by a learned potential and then loosely by DFT, which in a few left the potential's cell as it was.", "The formation energy is relative to bcc Rb, O₂ molecules and solid Br₂.", "A real form can lie above another if it is made at high pressure or temperature. DFT can also misrank two forms, as r²SCAN puts rutile above anatase, and hcp Co above bcc."], "caution": "Some of these results are doubtful; see the notes after them.", "values": {"formation_energy_eV_per_atom": -1.459, "energy_above_hull_meV_per_atom": 24, "cohesive_energy_eV_per_atom": 2.82, "band_gap_eV": 0.74, "gap_is_direct": true, "least_direct_gap_eV": 0.74, "density_g_per_cm3": 3.66, "volume_Å3_per_atom": 31.95, "magnetic_order": "none", "dimensions_of_bonding": 3, "is_polar": false, "nearest_neighbours_Å": {"Rb–O": 2.71, "Rb–Br": 3.84}, "neighbours": {"Rb": "2 O at 2.71 Å (180° apart), 8 Rb at 3.84 Å and 4 Br at 3.84 Å [RbO₂Br₄ octahedron, uneven bonds]", "O": "6 Rb at 2.71 Å", "Br": "12 Rb at 3.84 Å"}, "lowest_mixture_of_other_formulas": [{"formula": "Rb6OBr4", "space_group": "R-3c", "share_of_atoms": 0.55, "formation_energy_eV_per_atom": -1.77, "structure_is_from": "the Materials Project"}, {"formula": "Rb2O", "space_group": "Fm-3m", "share_of_atoms": 0.45, "formation_energy_eV_per_atom": -1.123, "structure_is_from": "the Materials Project"}], "energy_above_that_mixture_meV_per_atom": 20}, "structure": {"cell": {"a": 5.426}, "sites": [["Rb", "3c", 0, 0.5, 0.5], ["O", "1b", 0.5, 0.5, 0.5], ["Br", "1a", 0, 0, 0]], "relaxed_in": "r²SCAN+rVV10", "before_relaxation": {"source": "a calculated one from the Materials Project", "space_group": "Pm-3m", "cell": {"a": 5.477}, "sites": [["Rb", "3c", 0, 0.5, 0.5], ["O", "1b", 0.5, 0.5, 0.5], ["Br", "1a", 0, 0, 0]]}}, "notes_on_the_results": {"notes": ["The crystal lies 24 meV per atom above another structure of this formula, one built by analogy with a form of Rb₃OCl, in space group Pnma. That structure has a formation energy of −1.483 eV per atom and 30.9 Å³ per atom, and is listed with 20 atoms in its primitive cell. On its own mesh of k-points, that structure's gap is 1.6 eV in r²SCAN+rVV10.", "The relaxed crystal is itself among the listed phases, one from the Materials Project, and the Materials Project or the COD lists a sample in its space group.", "No moments survive from a start with parallel spins.", "The band gap is direct, at Γ.", "At its size, the gap in r²SCAN+rVV10 is typically 20 to 40% too narrow, by our tests, and can be under half the real one."]}, "run_times": {"relaxation_and_ground_state": ["r²SCAN+rVV10 single point, 2 runs (5 atoms): 6 s (54 k-points, spin-polarised) and 6 s (256 k-points) on 4 vCPUs (AMD EPYC).", "r²SCAN+rVV10 relaxation (5 atoms, 108 k-points, 5 steps): 7 s on 4 vCPUs (AMD EPYC).", "r²SCAN+rVV10 single point with band energies, 2 runs (5 atoms, 128 k-points): 5 s (bands at 2 k-points) and 7 s (bands at 48 k-points) on 4 vCPUs (AMD EPYC).", "Together these used 2.1 vCPU-minutes."]}}